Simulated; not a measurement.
{"compound": "Ga(C9H21Sb)(tBu)3", "formula": "C21H48GaSb", "g_per_mol": 492.1, "ligands_with_charges_guessed_from_their_bond_lengths": {"C9H21Sb": "C[CH](C)[Sb]([CH](C)C)[CH](C)C, bound by 1 Sb", "tBu": "C[C-](C)C, bound by 1 C"}, "crystal": "The start is a measured structure (at 123 K, Schulz and Nieger, 2000, doi:10.1039/a908969a; COD 7009155). As it's used here, it's in P2_1/c and is made of molecules, with 4 C21H48GaSb in a primitive cell.", "method": "Plane-wave PAW DFT in VASP 6.6.1, at 520 eV, without spin–orbit coupling. rev-vdW-DF2 relaxed the crystal, with its cell and in its starting symmetry unless a mode at Γ proved clearly unstable, and the free molecule. r²SCAN-D4, r²SCAN+rVV10 and, in all but the dearest crystals, PBE0-D4 are single points on those structures. The compound is taken to stay this crystal and to evaporate whole: melting, other crystal forms, the loss of a ligand and decomposition weren't calculated, so a value doesn't show that it can be sublimed. Each molecule is in a cube that keeps it over 9 Å from its images, with a dipole correction. The crystal's k-mesh is 2×2×1 for its energies, in a primitive cell of 9.0×13.5×20.0 Å, and repeats over at least 10.5 Å for its relaxation. PBE0's exact exchange is cut off at 7 Å in both phases. No larger or smaller molecule was tried in the vapour. Its vibrations weren't calculated, so it has no vapour pressure, and the crystal's stability is untested.", "known_errors": ["In a check against measurements, rev-vdW-DF2 met our marks for enthalpies and temperatures, but missed our mark for changes between like compounds. They're mostly halides, carbonyls, cyclopentadienyls and β-diketonates, with no amide or alkoxide. Some vibrations, single points and gases' shapes were redone after its first scores.", "On 69 measured crystals the enthalpy's mean error was 13% in rev-vdW-DF2, 13% in r²SCAN-D4, 19% in r²SCAN+rVV10 and 11% in PBE0-D4, with biases of +8%, +3%, +17% and +3%. Part of that is the measurements', as two of one compound differ by 13% on average, in the 39 that have several. In rev-vdW-DF2 the change between 92 like pairs was off by 14 kJ/mol (81% of its mean size), with the right sign in 40 of the 53 changes of 10 kJ/mol or more.", "On 29, the kelvins at which a measured pressure is reached were off by 8%, 12%, 8% and 12%, in that order of methods, and the pressures by a mean 1.0, 1.6, 1.0 and 1.7 powers of ten. For the 16 metal-organics, hypothetical packings included, log10 of the calculated pressure over the measured one averaged +1.2, +1.9, +0.1 and +2.4, and 9 M(acac)3's entropies of sublimation were 12 to 20% too high, which r²SCAN+rVV10's high enthalpies offset.", "Hypothetical packings were off by 24% in 25 enthalpies and 15% in 6 temperatures, in rev-vdW-DF2. The worst temperature, ZrBr4's, was off by -44%.", "A second DFT program, our DFT code, repeated 44 early crystals' static energies on the same structures. It differed by a mean 1.5% in r²SCAN+rVV10, but was always lower in rev-vdW-DF2: by 4 to 7% for compounds with carbon, and by up to 18% for halides.", "In small crystals, 680 eV (six tested) or finer grids (five) moved the static energies by 0.6% at most. Another 3 Å on the least vacuum and the mesh's least repeat (eleven) moved them by up to 0.3%, or 2% in SbI3. A larger cell for the vibrations moved six crystals' entropies by up to 1.6%, and their lowest optical modes by up to 7%, but in 39 whose first cell had forces of over 0.04 eV/Å it moved the entropy by up to 6%, and in 17 of those a low mode by 10 to 58%. ", "For a random 30 early molecules of over 35 atoms, a longer search of the gas's shapes, from another seed, gained at most 0.6 kJ/mol (0.3% of the static energy). "], "spin": {"net_unpaired_electrons": "0", "about": "No other spin of the crystal's own molecule was calculated."}, "sublimation": [{"change": "Ga(C9H21Sb)(tBu)3, crystal → Ga(C9H21Sb)(tBu)3, gas", "static_energy_kJ_per_mol": {"rev-vdW-DF2": 136.2, "r²SCAN-D4": 119.7, "r²SCAN+rVV10": 139.3, "PBE0-D4": 109.9, "range": "29.4 kJ/mol, 23% of their mean size"}, "enthalpy_at_298_K_kJ_per_mol_guessed_as_2RT_less": {"rev-vdW-DF2": 131.3, "r²SCAN-D4": 114.7, "r²SCAN+rVV10": 134.3, "PBE0-D4": 104.9, "range": "29.4 kJ/mol, 24% of their mean size"}}], "parts_of_the_first_static_energy_kJ_per_mol": {"parting_the_rigid_molecules_in_rev-vdW-DF2": 139.6, "their_relaxing_in_the_gas_in_rev-vdW-DF2": -3.4, "the_D4_term_of_r²SCAN-D4": 84.4, "the_D4_term_of_PBE0-D4": 128.8}, "in_rev-vdW-DF2": {"mean_bonds_Å": {"measured": {"Ga–C": 2.042, "Ga–Sb": 2.962}, "relaxed_crystal": {"Ga–C": 2.061, "Ga–Sb": 2.93}, "gas": {"Ga–C": 2.059, "Ga–Sb": 2.962}}, "crystal": {"density_g_per_cm3": 1.355, "short_contacts_between_molecules_Å": {"H···H": 2.02, "C···H": 2.71, "C···C": 3.49}, "space_group": "P2_1/c", "hall_symbol": "-P 2ybc", "cell_Å_and_degrees": [13.456, 8.984, 19.964, 90.0, 91.549, 90.0], "fractional_sites": "Sb 0.7313 0.3700 0.2196; Ga 0.7616 0.2968 0.0786; C 0.9737 0.3836 0.1062; C 0.9448 0.1117 0.1034; C 0.9349 0.2554 0.9974; C 0.6991 0.0358 0.0032; C 0.5621 0.1474 0.0680; C 0.6925 0.9967 0.1263; C 0.7875 0.6087 0.0273; C 0.6166 0.5510 0.0629; C 0.6808 0.4390 0.9589; C 0.5037 0.4226 0.2235; C 0.5693 0.2807 0.3244; C 0.8071 0.0910 0.2947; C 0.9225 0.3105 0.3076; C 0.7182 0.6296 0.3267; C 0.8358 0.6750 0.2321; C 0.9119 0.2601 0.0724; C 0.6733 0.1099 0.0700; C 0.7090 0.4860 0.0309; C 0.5792 0.3085 0.2496; C 0.8144 0.2596 0.3028; C 0.7372 0.6062 0.2523; H 0.9581 0.4944 0.0848; H 0.9609 0.3901 0.1606; H 0.0543 0.3612 0.1004; H 0.9084 0.0150 0.0792; H 0.9304 0.1062 0.1576; H 0.0262 0.0971 0.0975; H 0.8935 0.1663 0.9707; H 0.9176 0.3615 0.9718; H 0.0152 0.2329 0.9906; H 0.7769 0.9973 0.0028; H 0.6869 0.1110 0.9600; H 0.6515 0.9363 0.9942; H 0.5407 0.2198 0.0254; H 0.5384 0.2035 0.1141; H 0.5175 0.0439 0.0627; H 0.7709 0.9615 0.1305; H 0.6472 0.8950 0.1170; H 0.6715 0.0403 0.1757; H 0.8554 0.5713 0.0027; H 0.8096 0.6523 0.0772; H 0.7576 0.7044 0.9978; H 0.5888 0.6484 0.0335; H 0.6328 0.5916 0.1143; H 0.5551 0.4703 0.0650; H 0.7443 0.3904 0.9328; H 0.6196 0.3576 0.9572; H 0.6554 0.5376 0.9292; H 0.5054 0.4378 0.1689; H 0.4276 0.3874 0.2361; H 0.5166 0.5318 0.2472; H 0.6178 0.1906 0.3430; H 0.4920 0.2482 0.3350; H 0.5856 0.3809 0.3545; H 0.7298 0.0501 0.2923; H 0.8455 0.0348 0.3373; H 0.8434 0.0541 0.2486; H 0.9297 0.4304 0.3175; H 0.9620 0.2851 0.2613; H 0.9620 0.2516 0.3491; H 0.6431 0.5952 0.3408; H 0.7260 0.7492 0.3394; H 0.7724 0.5692 0.3591; H 0.8509 0.6585 0.1787; H 0.8989 0.6278 0.2614; H 0.8354 0.7960 0.2418; H 0.5677 0.2031 0.2222; H 0.7753 0.2951 0.3480; H 0.6762 0.6571 0.2220"}, "gas": {"Ga(C9H21Sb)(tBu)3": {"search": "The learned potential OrbMol-v2 relaxed 40 shaken starts, with any groups turned, and no other isomer tried. DFT relaxed the shape that it has in the crystal's start, and the potential's lowest. They ended within 0.3 kJ/mol.", "ligand_atoms_at_bonding_distance": "Ga has 3 C and 1 Sb", "dipole_D": 4.44, "structure_Å": "Sb -0.798 -0.712 0.726; Ga 1.013 0.917 -0.959; C 1.919 1.981 1.686; C 3.383 0.223 0.726; C 3.355 2.496 -0.287; C 2.720 -0.012 -3.115; C 0.343 -0.716 -3.384; C 1.801 -1.876 -1.749; C -0.308 3.601 -0.593; C -1.604 1.996 -1.963; C 0.480 3.024 -2.875; C -3.245 -1.409 -1.059; C -2.468 -3.398 0.295; C 0.928 -3.107 1.686; C 0.482 -1.414 3.500; C -3.233 -0.614 2.734; C -1.840 1.496 2.658; C 2.488 1.416 0.380; C 1.473 -0.514 -2.368; C -0.188 2.461 -1.610; C -2.045 -2.136 -0.452; C -0.085 -2.127 2.275; C -2.402 0.320 1.859; H 1.301 2.877 1.527; H 1.300 1.241 2.221; H 2.745 2.267 2.371; H 3.890 -0.192 -0.160; H 2.817 -0.595 1.203; H 4.174 0.532 1.441; H 3.818 2.143 -1.223; H 2.783 3.409 -0.520; H 4.180 2.795 0.392; H 3.592 0.085 -2.449; H 2.557 0.965 -3.600; H 3.000 -0.730 -3.914; H 0.103 0.205 -3.939; H -0.588 -1.070 -2.910; H 0.636 -1.480 -4.134; H 2.617 -1.825 -1.014; H 2.113 -2.590 -2.541; H 0.927 -2.325 -1.247; H 0.668 4.032 -0.324; H -0.803 3.279 0.337; H -0.921 4.423 -1.018; H -2.188 2.836 -2.395; H -2.154 1.653 -1.070; H -1.611 1.180 -2.702; H 1.502 3.391 -2.680; H 0.540 2.283 -3.687; H -0.106 3.884 -3.262; H -2.951 -0.524 -1.642; H -3.792 -2.088 -1.738; H -3.958 -1.083 -0.285; H -1.616 -3.979 0.674; H -3.033 -4.057 -0.390; H -3.132 -3.178 1.145; H 0.546 -3.647 0.806; H 1.206 -3.862 2.444; H 1.853 -2.594 1.380; H -0.250 -0.749 3.981; H 1.370 -0.813 3.247; H 0.797 -2.158 4.254; H -3.736 -1.401 2.155; H -4.019 -0.038 3.258; H -2.622 -1.102 3.511; H -1.244 2.179 2.037; H -1.198 1.159 3.487; H -2.666 2.079 3.102; H -1.356 -2.420 -1.265; H -1.003 -2.670 2.558; H -3.035 0.716 1.045"}}}, "run_times": ["r²SCAN single point on a molecule, to choose its spin, in VASP (71 atoms): 56 s on 32 vCPUs (AMD EPYC).", "rev-vdW-DF2 relaxation of a crystal and its cell in VASP (284 atoms): 1,151 s on 32 vCPUs (AMD EPYC).", "single points on a crystal, up to r²SCAN+rVV10, in VASP (284 atoms): 668 s on 32 vCPUs (AMD EPYC).", "single points on a crystal, up to PBE0, in VASP (284 atoms): 5,232 s on 32 vCPUs (AMD EPYC).", "rev-vdW-DF2 single point on a molecule in its crystal's shape, in VASP (71 atoms): 99 s on 32 vCPUs (Intel Xeon).", "a search of a molecule's shapes, with the learned potential OrbMol-v2 (71 atoms): 136 s on 8 vCPUs (Intel Xeon).", "rev-vdW-DF2 relaxation of a molecule in VASP, 2 runs (71 atoms): 232 to 417 s each on 32 vCPUs (AMD EPYC, Intel Xeon).", "single points on a molecule, up to r²SCAN+rVV10, in VASP (71 atoms): 606 s on 32 vCPUs (AMD EPYC).", "single points on a molecule, up to PBE0, in VASP (71 atoms): 281 s on 32 vCPUs (AMD EPYC)."]}